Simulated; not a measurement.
{"formula": "NaSbO3", "space_group": "Fd-3m", "property": "band gap", "method": {"name": "HSE06, without phonons or spin–orbit coupling, but for the values that name the coupling", "program": "dft", "known_error": "In our tests on 31 oxides and halides of Zn, Cd, Ga, In, Ge, Sn or Sb, HSE06's gap was nearly always narrower than the measured one, by 0.55 eV on average."}, "notes": ["HSE06's band edges were sought on its k-mesh, at points where the ground state's bands lie at or near their edges, and where its own levels pointed to a narrower gap. So a place that symmetry doesn't fix is usually taken from those bands, and is only rough.", "The change that spin–orbit coupling makes to the gap is from HSE06 made self-consistent with it.", "Coordinates of k are in the reciprocal axes of the conventional cell.", "The remaining notes are on the crystal's structure and ground state.", "A real form can lie above another if it is made at high pressure or temperature. DFT can also misrank two forms, as r²SCAN puts rutile above anatase, and hcp Co above bcc."], "caution": "The crystal's structure or ground state is in some doubt; see the notes after the results.", "structure": {"origin_choice": 2, "cell": {"a": 10.261}, "sites": [["Na", "16c", 0, 0, 0], ["Sb", "16d", 0.5, 0.5, 0.5], ["O", "48f", 0.4236, 0.125, 0.125]], "relaxed_in": "r²SCAN", "starting_structure": "a calculated one from the Materials Project"}, "values": {"band_gap_eV": 3.53, "gap_type": "indirect", "valence_top_at": "near k = (0.69, 0.69, 0)", "conduction_bottom_at": "Γ", "least_direct_gap_eV": 3.69, "least_direct_gap_at": "Γ", "band_gap_with_spin_orbit_eV": 3.53, "least_direct_gap_with_spin_orbit_eV": 3.68}, "measured": ["Measured on NaSbO3 (ilmenite, R-3): band gap 3.6 eV."], "ground_state": {"method": "r²SCAN", "program": "dft", "energy_above_hull_meV_per_atom": 40, "band_gap_eV": 2.48, "band_gap_with_spin_orbit_eV": 2.48, "magnetic_order": "none"}, "notes_on_the_results": {"notes": ["The remaining notes are on the crystal's structure and ground state.", "The crystal lies 40 meV per atom above another structure of this formula, a measured one (COD 9005220) in space group R-3."]}, "run_times": {"this_property": ["HSE06 single point with band energies, 2 runs (20 atoms, bands at 1 k-point): 15 s (16 k-points) and 34 s (4×4×4 k-mesh) on 16 vCPUs (AMD EPYC).", "HSE06+SOC single point with band energies (20 atoms, 16 k-points, bands at 1 k-point): 81 s on 32 vCPUs (AMD EPYC).", "Together these used 56 vCPU-minutes."]}}